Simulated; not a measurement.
{"fragment": "CHNH", "formula": "CH2N", "face": "Ru(0001)", "about": "Part of a network of reactions for the thermal atomic layer deposition of Ru on itself. The slab was cut from the crystal at rev-vdW-DF2's lattice (a = 2.711, c = 4.276 Å), and is 6.4 Å thick, with its lowest 50% of atoms held. In rev-vdW-DF2's tests of this slab with Cl, CO and an adatom, a finer k-mesh than the energies' moved an energy of adsorption by up to 0.01 eV (0.5%), a wider cell (where the site was the same) by 0.01 eV (0.6%), and more held layers by 0.07 eV (3.3%), where the percentages are of those energies' mean size.", "method": "Plane-wave PAW DFT. rev-vdW-DF2 made the structures and vibrations, from starts that learned potentials proposed, and r²SCAN+rVV10, optB88-vdW and RPBE are single points on those structures. optB88-vdW is close kin to rev-vdW-DF2, so their agreement shows little, and RPBE has no dispersion, so it binds large fragments too weakly. A star marks what is adsorbed. Each fragment is alone in its cell on a clean face, where a film that grows is crowded and rough. Energies are electronic, with no zero-point energy unless they say so. The slab is Ru64, with its lowest 32 atoms held, in a cell of 1.02 nm² by 22.5 Å, with a dipole correction. Its k-mesh is 2×2 shifted for structures and 3×3 shifted for energies, which are extrapolated from a Gaussian smearing of 0.2 eV. Each energy had a search for lower electronic states. rev-vdW-DF2's also tested for a magnet, and the other methods have spin only where it found one. Free molecules and solids were relaxed in rev-vdW-DF2 too, in cells and meshes of their own, and each method has one cutoff for them and the slab. Atoms count as bonded within 1.22 times the sum of their covalent radii plus 0.1 Å, and hollows of different stacking aren't told apart. Wavenumbers are with the slab held still, so by the reduced mass the stretch of a bond to one of its atoms is too low, by up to about half where that atom is much the lighter.", "search": "The learned potential PET-MAD relaxed 40 starts, which were made by docking it at random sites. It then tried 16 changes to the lowest. Another learned potential relaxed 96 more starts. DFT relaxed 4 of the proposed structures.", "known_errors": ["Against 9 binding energies of H, O and small molecules on Ru, Rh and Ir, derived from measurements, the mean absolute error was 0.33 eV (29% of the mean size) in rev-vdW-DF2, 0.49 (43%) in r²SCAN+rVV10, 0.33 (29%) in optB88-vdW and 0.29 (25%) in RPBE. In rev-vdW-DF2, all of them were too strong. RPBE's error is mostly that of NH₃ and two alkanes, which it binds too weakly or not at all. In rev-vdW-DF2, 7 differences between them of over 0.2 eV (0.61 on average) were 25% off, and 100% had the right sign. So rev-vdW-DF2 missed our pass mark (0.2 eV and 25%, with differences under 50% off and 85% right in sign). Trends between faces are barely tested. No measured case had a halogen, a precursor or a large ligand, or was on Mo or a compound.", "A random 75 early fragments were searched again, about three times as hard and from another seed. In rev-vdW-DF2 that found a state over 0.1 eV lower (3% of a mean formation energy) in 6 of them, by at most 0.8 eV. The larger ones among them had had about 50 to 65 starts on PET-MAD, where later ones have 112."], "formation_energy_eV": {"reaction": "CH4(g) + NH3(g) → CHNH* + 2.5 H2(g)", "rev-vdW-DF2": 0.6, "r²SCAN+rVV10": 0.7, "optB88-vdW": 0.65, "RPBE": 1.48, "range": "0.88 eV, 103% of their mean size (0.10 eV without RPBE)", "signs": "agree"}, "in_rev-vdW-DF2": {"bonded": "C to 2 Ru; N to 2 Ru", "bonds_to_the_slab_Å": {"C1–Ru(s)": [2.02, 2.23], "N3–Ru(s)": [2.08, 2.19]}, "own_bonds_Å": {"C1–H2": 1.1, "C1–N3": 1.37, "N3–H4": 1.03}, "bader_charge_e": -0.48, "bader_charges_e": {"C1": 0.16, "H2": 0.06, "N3": -1.1, "H4": 0.39}, "work_function_eV": {"clean": 5.3, "with_it": 4.72}, "d_band_centre_of_the_bonded_atoms_when_clean_eV": -1.46, "largest_move_of_a_slab_atom_Å": 0.1, "wavenumbers_cm-1": "227 242 300 445 539 671 801 1060 1180 1244 2982 3341", "poses_and_their_eV_above_it_on_the_structures_mesh": [["C to 2 Ru; N to 2 Ru", 0.0], ["C to 2 Ru; N to 2 Ru", 0.1]], "structure_Å": "C1 0.00 0.00 1.69; H2 0.00 -0.63 2.60; N3 0.73 1.16 1.71; H4 1.28 1.40 2.54; Ru(s) -1.19 -0.10 0.06; Ru(s) 1.56 -0.06 0.10; Ru(s) 0.22 2.30 0.05"}, "run_times": ["a search for a fragment's poses with the learned potential PET-MAD (68 atoms): 88 s on 16 vCPUs (AMD EPYC).", "relaxations with a learned potential, and not DFT (68 atoms): 9 s on one shared H100.", "rev-vdW-DF2 relaxation of a slab, 5 runs (64 to 68 atoms): 29 to 101 s each on 16 vCPUs (AMD EPYC).", "rev-vdW-DF2 single point on a slab, with a search for lower electronic states, 3 runs (64 to 68 atoms): 16 to 310 s each on 16 vCPUs (AMD EPYC).", "r²SCAN+rVV10 single point on a slab, with a search for lower electronic states, 2 runs (64 to 68 atoms): 125 to 130 s each on 16 vCPUs (AMD EPYC).", "optB88-vdW single point on a slab, with a search for lower electronic states, 2 runs (64 to 68 atoms): 32 to 49 s each on 16 vCPUs (AMD EPYC).", "RPBE single point on a slab, with a search for lower electronic states, 2 runs (64 to 68 atoms): 24 to 33 s each on 16 vCPUs (AMD EPYC).", "rev-vdW-DF2 force constants of an adsorbate by finite differences in the DFT code (68 atoms): 257 s on 16 vCPUs (AMD EPYC)."]}